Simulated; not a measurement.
{"formula": "Na2CuPdF8", "space_group": "Cmmm", "property": "relaxed structure and formation energy", "method": {"name": "r²SCAN", "program": "dft", "known_error": "On oxides and halides in our tests, it missed measured formation enthalpies by 0.07 eV per atom and volumes by 1% on average. Its competing phases and elements may have used any of our builds. Put on one zero, their energies agreed within 0.13 meV per atom in nine of ten, but about one magnetic run in fifty ended in another state."}, "notes": ["A learned potential took the relaxation's first steps, and DFT finished it. No distortion of lower symmetry was looked for, except any that an order of spins or orbitals brings, so the crystal may be unstable against one.", "The hull is built from a list of measured and predicted phases of these elements, in the same method. Most of those were relaxed by a learned potential and then loosely by DFT, which in a few left the potential's cell as it was.", "In our tests the cohesive energies of 22 transition metals missed by 0.4 eV per atom on average, and a compound carries its elements' errors in proportion.", "A label such as F1 counts that element's sites, in the structure's order.", "The formation energy is relative to bcc Na, fcc Cu, fcc Pd (ferromagnetic in r²SCAN, unlike the real metal; the moments lower that metal by about 10 meV per Pd atom) and F₂ molecules.", "Our list of phases has no other structure of this formula, so none was compared.", "Its gap is called direct or indirect in the zone of the magnetic cell, which is twice as large as the crystal's primitive cell and folds its bands.", "r²SCAN can choose the wrong magnetic order, or give one to a crystal that really has none."], "caution": "Some of these results are doubtful; see the notes after them.", "values": {"formation_energy_eV_per_atom": -2.115, "energy_above_hull_meV_per_atom": 35, "cohesive_energy_eV_per_atom": 3.55, "band_gap_eV": 1.38, "gap_is_direct": true, "least_direct_gap_eV": 1.38, "density_g_per_cm3": 3.88, "volume_Å3_per_atom": 13.12, "magnetic_order": "antiferromagnetic", "kind_of_order_is_decided_in_this_method": true, "net_moment_μB_per_formula_unit": 0.0, "dimensions_of_bonding": 3, "is_polar": false, "nearest_neighbours_Å": {"Cu–F": 1.82, "Pd–F": 1.91, "Na–F": 2.21}, "neighbours": {"Na": "6 F (2 at 2.21, 2 at 2.23 and 2 at 2.33 Å) [NaF₆ octahedron, angles 81 to 95°]", "Cu": "6 F (2 at 1.82 and 4 at 2.21 Å, the nearest two 180° apart)", "Pd": "6 F (2 at 1.91 and 4 at 1.93 Å) [PdF₆ octahedron, angles 81 to 99°]", "F1": "1 Cu at 1.82 Å and 2 Na at 2.21 Å", "F2": "1 Pd at 1.91 Å and 2 Na at 2.23 Å", "F3": "1 Pd at 1.93 Å, 1 Cu at 2.21 Å and 1 Na at 2.33 Å"}, "shortest_distances_of_other_pairs_Å": {"Na–Na": 3.17, "Cu–Pd": 3.28, "Na–Cu": 3.71, "Na–Pd": 3.76}, "lowest_mixture_of_other_formulas": [{"formula": "Na2PdF6", "space_group": "P321", "share_of_atoms": 0.75, "formation_energy_eV_per_atom": -2.256, "structure_is_from": "the Materials Project"}, {"formula": "CuF2", "space_group": "P2_1/c", "share_of_atoms": 0.25, "formation_energy_eV_per_atom": -1.833, "structure_is_from": "the Materials Project"}], "energy_above_that_mixture_meV_per_atom": 35}, "structure": {"cell": {"a": 6.716, "b": 7.142, "c": 6.563}, "sites": [["Na", "4k", 0, 0, 0.2414], ["Cu", "2b", 0.5, 0, 0], ["Pd", "2c", 0.5, 0, 0.5], ["F", "4g", 0.2294, 0, 0], ["F", "4h", 0.216, 0, 0.5], ["F", "8n", 0, 0.3246, 0.2766]], "relaxed_in": "r²SCAN", "before_relaxation": {"source": "a calculated one from the Alexandria database", "space_group": "Cmmm", "cell": {"a": 6.816, "b": 7.321, "c": 6.682}, "sites": [["Na", "4k", 0, 0, 0.2412], ["Cu", "2b", 0.5, 0, 0], ["Pd", "2c", 0.5, 0, 0.5], ["F", "4g", 0.229, 0, 0], ["F", "4h", 0.215, 0, 0.5], ["F", "8n", 0, 0.3268, 0.2745]]}}, "notes_on_the_results": {"notes": ["The lowest orders that were compared lie within 1 meV per magnetic atom of each other, so in this method the crystal would order only below about 10 K, if at all, unless other pairs of spins couple more strongly.", "Through its 6 F, Na shares edges with 2 Na, and corners with 4 Cu and 4 Pd. Through its 6 F, Cu shares edges with 2 Pd, and corners with 8 Na. Through its 6 F, Pd shares edges with 2 Cu, and corners with 8 Na.", "Without a U, the gap in r²SCAN of a compound with moments on an open d shell can be several times too narrow."]}, "run_times": {"relaxation_and_ground_state": ["The learned potential PET-MAD, first guess at the structure, which DFT may not use (12 atoms): 8 s on 4 vCPUs (AMD EPYC).", "r²SCAN single point, 10 runs: from 8 s (12 atoms, 72 k-points, light settings) to 66 s (24 atoms, 32 k-points, spin-polarised, light settings) on 4 vCPUs (Intel Xeon), summing to 5.0 min.", "r²SCAN single point (24 atoms, 128 k-points, spin-polarised): 30 s on 16 vCPUs (Intel Xeon).", "r²SCAN relaxation (12 atoms, 72 k-points, spin-polarised, 6 steps): 11 s on 16 vCPUs (Intel Xeon).", "r²SCAN single point with band energies, 2 runs (24 atoms, 128 k-points, spin-polarised): 37 s (bands at 93 k-points) and 38 s (bands at 36 k-points) on 16 vCPUs (Intel Xeon).", "Together these used 51 vCPU-minutes."]}}